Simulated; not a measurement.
{"subject": "A step of wet etching: the Si–As bond of SiH₂(OH)–AsH₂, attacked in water by H₂O₂ with HCl, as an oxidant, with 3 further water molecules", "context": "The cluster is a free molecule that stands for one site of arsenic-doped silicon, with no lattice to hold it. The etchant is met in the SC-2 clean. Clusters and etchants are crossed systematically, so this needn't be a workable etch, and one step's rate isn't a film's etch rate.", "cluster_smiles": "O[SiH2:1][AsH2:2]", "etchant_smiles": "[OH:3][OH:4].Cl", "numbered_atoms": "1 is the centre, 2 leaves it, and 3 or an atom like it attacks, and parts from 4. Protons on N, O, S and halogens are free to move, so the names are of the starting forms.", "total_charge": 0, "method": {"search": "A learned potential (OrbMol-v2), with a correction for the solvent that we fitted to DFT, searched at random for the complexes, intermediates and saddles, with protons passing directly or by way of the other molecules. It kept only paths on which the named etchant breaks the named bond, though a water may bind the centre too, and which leave the cluster's other bonds whole. So an attack by another of the molecules, on another bond or on a capping group may be faster. Most of that search ran on a quicker network that we taught to copy the potential, which then refined the lowest. All structures are closed shells, so no path by way of radicals, or of the solid's own electrons and holes, was searched.", "structures_and_vibrations": "B3LYP-D4 in PySCF, in a C-PCM continuum of water with SMD's radii (but at least 2 Å for metals), then converged the lowest candidates, followed each saddle downhill to both its ends by relaxations in short steps, and gave the vibrations, by differences of its forces. Its basis is def2-SVP on H to F, and def2-TZVP on heavier atoms without the main groups' f functions, with diffuse functions on N, chalcogens and halogens. Every structure, vibration and energy here is from DFT or beyond. ", "energies": "Final energies are single points by PySCF, in the def2-TZVPD basis with density fitting, in SMD's continuum of water at 25 °C, with SMD18's radii for Br and I and at least 2 Å for each metal. Elements past Kr have def2's scalar-relativistic core potentials, and there is no other relativity, no spin–orbit coupling and no counterpoise correction. The second continuum is C-PCM, with 1.2 times the van der Waals radii (1.32 Å for H, and at least 2.4 Å for metals) and no surface tensions. The values in a vacuum are on the same structures. There most ions with two or more negative charges don't bind their last electrons, which only the basis holds in. CCSD(T) is a composite estimate of its basis limit in a vacuum, with ωB97M-V's solvation energy added: Hartree–Fock in quadruple zeta, MP2's correlation extrapolated from triple and quadruple zeta (both by PySCF), and Psi4's DLPNO-CCSD(T) less its local MP2 in triple zeta, with its normal cut-offs, but for a tight one on pairs and looser ones on triples. The bases are jun-cc-pV(n+d)Z for H, B to F and Al to Cl, cc-pwCVnZ for the d block, and aug-cc-pwCVnZ less its highest diffuse shell for the heavier p block, with core potentials from Cu on. The d block's outer cores and the heavier p block's d shells are correlated, and other cores are frozen. On 14 small reactions of ours, the local approximation was 0.014 eV (0.6% of their mean size) from canonical CCSD(T) on average, and at most 0.04 eV (3%), and bound every complex a little too weakly.", "charges_and_bond_orders": "Charges, Wiberg's bond orders (both in intrinsic atomic orbitals) and frontier levels are ωB97M-V's in SMD. Atoms are numbered by their lines in that point's own structure, and angles are in degrees.", "free_energies": "A free energy adds to each method's energy the zero-point and thermal terms of a rigid rotor and harmonic oscillator, with Grimme's free-rotor entropy for soft modes, at 1 mol/L. Each state is the lowest arrangement that was found for it, with no symmetry number or entropy of conformers, so values are for one bond. Changes of conformer and of hydrogen bonds, the moves of protons away from an intermediate's centre or within the reactants' and products' complexes, and a metal's uptake of water are all taken to be fast.", "barriers_and_rates": "The barrier is the largest rise in free energy along the path, from the separate reactants, their complex, or any intermediate that is reached before that rise's top. B3LYP-D4, with estimated thermal terms, judges which minima off the path are so reached. But where such a minimum seemed deep enough to raise the barrier, and its way in lay within about 30 kJ/mol of that top, ωB97M-V at 25 °C settles it for all methods. Every method's barrier is along the path that is lowest by ωB97M-V, which needn't be its own lowest. Rates are Eyring's, with no tunnelling or recrossing. The continuum is that of pure water at 25 °C at every temperature, which is a rough stand-in for a hot or concentrated bath, and its own entropy is counted in the energy. Bringing molecules together costs a gas's entropy here, so a barrier from the separate reactants probably grows too fast with temperature, by roughly 15 kJ/mol in 100 K, and these rates give no reliable activation energy."}, "known_errors": "These calculations missed their check against measurements, in every method. On 31 measured rates of molecules in water, ωB97M-V's barriers are 13 kJ/mol (17%) off on average, which is over a hundredfold in rate. It orders 49 of 53 clearly different pairs of molecules' rates rightly, but its differences are about as far off as the measured ones are large. Against 19 etch rates of Si, Ge and their compounds, each taken as one site's barrier, it's 27 kJ/mol (30%) off, and orders only 16 of 21 clear pairs rightly, so it doesn't predict selectivities. Its 22 activation energies are 30 kJ/mol (51%) too low on average. No molecule tested an oxidation, fluoride's attack on Si, or any bond of Si or Ge but Si–O, and nothing tested HfO₂, ZrO₂, a low-k film or any III–V compound but AlN. In our oxidations by peroxides, ωB97M-V is on average 14 kJ/mol (about 12% of the barrier) above CCSD(T) at 100 highest saddles whose O–O is over 1.7 Å, by up to 49, but on average level with it at 292 shorter ones. So a barrier with a long O–O is probably too high, and its choice between two mechanisms with unlike O–O lengths is unreliable. The products' complex is the lowest oxidised form that was found, which may lie further steps beyond the last saddle. In our own tests, three new searches in place of the one, with an earlier and less thorough way of following them up, moved 102 barriers by 4 kJ/mol (6%) on average, 13 of them by over 10, and by at most 26. Converging and vibrating the structures again in a triple-zeta basis on every atom moved 21 smaller cases' barriers by 1.2 kJ/mol (1.4%) on average, and by at most 4. The forces leave out the grid's response. Adding it, on a finer grid, moved 34 structures' free energies by 0.3 kJ/mol on average (0.4% of a typical barrier), and by at most 3.", "separate_reactants": {"about": "The zero of every level is the cluster alone at 1 mol/L, and the etchant together with its waters at 1 mol/L, each in the continuum. That leaves out the coming together of Cl⁻, H₃O⁺ and H₂O₂ from a dilute bath, whose free energy is +42 kJ/mol by ωB97M-V at 1 mol/L, from three waters round each.", "cluster": {"centre": "Si2", "centre's_charge": 0.97, "centre's_neighbours": [{"atoms": "Si2–As3", "group": "AsH₂, which leaves", "length_ang": 2.373, "bond_order": 0.99, "charge": -0.09}, {"atoms": "Si2–O1", "group": "OH", "length_ang": 1.666, "bond_order": 0.74, "charge": -0.91, "hydrogen_bonds_accepted": 0, "angle_from_the_leaving_atom": 115}, {"atoms": "Si2–H5", "group": "H", "length_ang": 1.487, "bond_order": 0.89, "charge": -0.18, "angle_from_the_leaving_atom": 108}, {"atoms": "Si2–H6", "group": "H", "length_ang": 1.481, "bond_order": 0.92, "charge": -0.17, "angle_from_the_leaving_atom": 110}], "highest_filled_eV": -9.138, "lowest_empty_eV": 1.042}, "etchant_with_its_waters": {"molecules": "H₂O₂ + Cl⁻ + H₃O⁺ + 2 H₂O", "highest_filled_eV": -9.955}}, "mechanism": "oxidation in several steps", "lowest_path_found": [{"point": "the reactants' complex", "molecules": "AsSiH₅O + H₂O₂ + Cl⁻ + H₃O⁺ + 2 H₂O", "free_energy_at_25_C_kJ_per_mol": {"ωB97M-V": 19.3, "PBE0-D3(BJ)": 12.2, "r²SCAN-D4": 15.7, "LC-ωPBE-D3(BJ)": 17.0, "ωB97M-V in C-PCM": 26.8}, "energy_without_thermal_terms_by_ωB97M-V_kJ_per_mol": -36.0, "centre": "Si2", "centre's_charge": 0.96, "centre's_neighbours": [{"atoms": "Si2–As3", "group": "AsH₂, which leaves", "length_ang": 2.374, "bond_order": 0.98, "charge": -0.09}, {"atoms": "Si2–O1", "group": "OH", "length_ang": 1.676, "bond_order": 0.71, "charge": -0.88, "hydrogen_bonds_accepted": 1, "angle_from_the_leaving_atom": 107}, {"atoms": "Si2–H11", "group": "H", "length_ang": 1.48, "bond_order": 0.92, "charge": -0.16, "angle_from_the_leaving_atom": 116}, {"atoms": "Si2–H12", "group": "H", "length_ang": 1.485, "bond_order": 0.91, "charge": -0.17, "angle_from_the_leaving_atom": 109}]}, {"point": "held point 1", "what": "No lower saddle was found for this part, in which Si2–O5 forms. In its place this is the structure relaxed with Si2–O5 held apart, from which DFT falls to the bonded side when it's let go.", "force_left_on_that_bond_eV_per_ang": 0.08, "free_energy_at_25_C_kJ_per_mol": {"ωB97M-V": 49.3, "PBE0-D3(BJ)": 49.7, "r²SCAN-D4": 52.5, "LC-ωPBE-D3(BJ)": 46.2, "ωB97M-V in C-PCM": 49.3}, "energy_without_thermal_terms_by_ωB97M-V_kJ_per_mol": 15.9, "centre": "Si2", "centre's_charge": 0.9, "centre's_neighbours": [{"atoms": "Si2–As3", "group": "AsH₂, which leaves", "length_ang": 2.36, "bond_order": 1.04, "charge": -0.01}, {"atoms": "Si2–O1", "group": "OH₂", "length_ang": 1.731, "bond_order": 0.6, "charge": -0.73, "hydrogen_bonds_accepted": 0, "angle_from_the_leaving_atom": 110}, {"atoms": "Si2–O5", "group": "OH(O)", "length_ang": 3.367, "bond_order": 0, "charge": -0.45, "hydrogen_bonds_accepted": 0, "angle_from_the_leaving_atom": 86}, {"atoms": "Si2–H11", "group": "H", "length_ang": 1.477, "bond_order": 0.92, "charge": -0.15, "angle_from_the_leaving_atom": 112}, {"atoms": "Si2–H12", "group": "H", "length_ang": 1.474, "bond_order": 0.93, "charge": -0.14, "angle_from_the_leaving_atom": 113}]}, {"point": "intermediate 1", "what": "an adduct", "molecules": "AsSiH₈O₃⁺ + Cl⁻ + 3 H₂O", "free_energy_at_25_C_kJ_per_mol": {"ωB97M-V": 39.8, "PBE0-D3(BJ)": 44.3, "r²SCAN-D4": 43.7, "LC-ωPBE-D3(BJ)": 39.1, "ωB97M-V in C-PCM": 34.9}, "energy_without_thermal_terms_by_ωB97M-V_kJ_per_mol": -5.2, "centre": "Si2", "centre's_charge": 0.89, "centre's_neighbours": [{"atoms": "Si2–As3", "group": "AsH₂, which leaves", "length_ang": 2.388, "bond_order": 0.97, "charge": -0.07}, {"atoms": "Si2–O1", "group": "OH₂", "length_ang": 1.841, "bond_order": 0.47, "charge": -0.71, "hydrogen_bonds_accepted": 0, "angle_from_the_leaving_atom": 96}, {"atoms": "Si2–O5", "group": "OH(O)", "length_ang": 2.123, "bond_order": 0.28, "charge": -0.38, "hydrogen_bonds_accepted": 0, "angle_from_the_leaving_atom": 86}, {"atoms": "Si2–H11", "group": "H", "length_ang": 1.473, "bond_order": 0.92, "charge": -0.15, "angle_from_the_leaving_atom": 121}, {"atoms": "Si2–H12", "group": "H", "length_ang": 1.471, "bond_order": 0.92, "charge": -0.16, "angle_from_the_leaving_atom": 119}], "imaginary_modes_counted_as_real_per_cm": ["42i"]}, {"point": "saddle 1", "what": "Between the two ends of its descents, H19 moves from O5 to O7.", "unstable_mode_per_cm": "485i", "that_mode_mostly_changes": ["O5–H19", "O7–H19"], "free_energy_at_25_C_kJ_per_mol": {"ωB97M-V": 43.1, "PBE0-D3(BJ)": 44.0, "r²SCAN-D4": 39.4, "LC-ωPBE-D3(BJ)": 40.3, "ωB97M-V in C-PCM": 41.3}, "energy_without_thermal_terms_by_ωB97M-V_kJ_per_mol": -0.1, "centre": "Si2", "centre's_charge": 0.9, "centre's_neighbours": [{"atoms": "Si2–As3", "group": "AsH₂, which leaves", "length_ang": 2.395, "bond_order": 0.95, "charge": -0.09}, {"atoms": "Si2–O1", "group": "OH₂", "length_ang": 1.931, "bond_order": 0.4, "charge": -0.72, "hydrogen_bonds_accepted": 0, "angle_from_the_leaving_atom": 92}, {"atoms": "Si2–O5", "group": "O(O)", "length_ang": 1.911, "bond_order": 0.41, "charge": -0.45, "hydrogen_bonds_accepted": 1, "angle_from_the_leaving_atom": 88}, {"atoms": "Si2–H11", "group": "H", "length_ang": 1.474, "bond_order": 0.91, "charge": -0.16, "angle_from_the_leaving_atom": 116}, {"atoms": "Si2–H12", "group": "H", "length_ang": 1.475, "bond_order": 0.9, "charge": -0.17, "angle_from_the_leaving_atom": 127}], "other_changing_bonds": [{"atoms": "O5–H19", "length_ang": 1.243, "bond_order": 0.39}, {"atoms": "O7–H19", "length_ang": 1.18, "bond_order": 0.45}]}, {"point": "intermediate 2", "what": "an adduct", "molecules": "AsSiH₇O₃ + Cl⁻ + H₃O⁺ + 2 H₂O", "free_energy_at_25_C_kJ_per_mol": {"ωB97M-V": 43.0, "PBE0-D3(BJ)": 43.1, "r²SCAN-D4": 44.6, "LC-ωPBE-D3(BJ)": 41.7, "ωB97M-V in C-PCM": 43.4}, "energy_without_thermal_terms_by_ωB97M-V_kJ_per_mol": -9.5, "centre": "Si2", "centre's_charge": 0.92, "centre's_neighbours": [{"atoms": "Si2–As3", "group": "AsH₂, which leaves", "length_ang": 2.386, "bond_order": 0.95, "charge": -0.09}, {"atoms": "Si2–O1", "group": "OH₂", "length_ang": 2.227, "bond_order": 0.24, "charge": -0.73, "hydrogen_bonds_accepted": 0, "angle_from_the_leaving_atom": 86}, {"atoms": "Si2–O5", "group": "O(O)", "length_ang": 1.767, "bond_order": 0.56, "charge": -0.53, "hydrogen_bonds_accepted": 1, "angle_from_the_leaving_atom": 101}, {"atoms": "Si2–H11", "group": "H", "length_ang": 1.477, "bond_order": 0.91, "charge": -0.16, "angle_from_the_leaving_atom": 118}, {"atoms": "Si2–H12", "group": "H", "length_ang": 1.474, "bond_order": 0.9, "charge": -0.16, "angle_from_the_leaving_atom": 118}]}, {"point": "saddle 2", "what": "Between the two ends of its descents, As3–O5 forms, Si2–As3 breaks, O4–O5 breaks and H17 moves from O1 to O4.", "unstable_mode_per_cm": "325i", "that_mode_mostly_changes": ["O4–O5", "As3–O5"], "free_energy_at_25_C_kJ_per_mol": {"ωB97M-V": 89.1, "PBE0-D3(BJ)": 76.8, "r²SCAN-D4": 52.6, "LC-ωPBE-D3(BJ)": 101.9, "ωB97M-V in C-PCM": 83.3}, "energy_without_thermal_terms_by_ωB97M-V_kJ_per_mol": 37.7, "centre": "Si2", "centre's_charge": 1.04, "centre's_neighbours": [{"atoms": "Si2–As3", "group": "AsH₂, which leaves", "length_ang": 2.482, "bond_order": 0.75, "charge": -0.16}, {"atoms": "Si2–O1", "group": "OH₂", "length_ang": 1.942, "bond_order": 0.37, "charge": -0.71, "hydrogen_bonds_accepted": 0, "angle_from_the_leaving_atom": 172}, {"atoms": "Si2–O5", "group": "O(O)", "length_ang": 1.716, "bond_order": 0.65, "charge": -0.54, "hydrogen_bonds_accepted": 1, "angle_from_the_leaving_atom": 83}, {"atoms": "Si2–H11", "group": "H", "length_ang": 1.478, "bond_order": 0.89, "charge": -0.18, "angle_from_the_leaving_atom": 97}, {"atoms": "Si2–H12", "group": "H", "length_ang": 1.483, "bond_order": 0.87, "charge": -0.19, "angle_from_the_leaving_atom": 93}], "other_changing_bonds": [{"atoms": "As3–O5", "length_ang": 2.841, "bond_order": 0.11}, {"atoms": "O4–O5", "length_ang": 1.584, "bond_order": 0.87}]}, {"point": "the products' complex", "molecules": "AsSiH₅O₂ + Cl⁻ + H₃O⁺ + 3 H₂O", "free_energy_at_25_C_kJ_per_mol": {"ωB97M-V": -380.0, "PBE0-D3(BJ)": -365.9, "r²SCAN-D4": -370.8, "LC-ωPBE-D3(BJ)": -374.8, "ωB97M-V in C-PCM": -375.7}, "energy_without_thermal_terms_by_ωB97M-V_kJ_per_mol": -437.1, "centre": "Si2", "centre's_charge": 1.35, "centre's_neighbours": [{"atoms": "Si2–As3", "group": "AsH₂(O), which leaves", "length_ang": 3.196, "bond_order": 0, "charge": 0.6}, {"atoms": "Si2–O1", "group": "OH", "length_ang": 1.65, "bond_order": 0.76, "charge": -0.9, "hydrogen_bonds_accepted": 1}, {"atoms": "Si2–O5", "group": "O(As)", "length_ang": 1.647, "bond_order": 0.75, "charge": -0.93, "hydrogen_bonds_accepted": 1}, {"atoms": "Si2–H11", "group": "H", "length_ang": 1.476, "bond_order": 0.89, "charge": -0.18}, {"atoms": "Si2–H12", "group": "H", "length_ang": 1.481, "bond_order": 0.87, "charge": -0.2}]}], "barrier": {"at_25_C_kJ_per_mol": {"ωB97M-V": 89.1, "PBE0-D3(BJ)": 76.8, "r²SCAN-D4": 52.6, "LC-ωPBE-D3(BJ)": 101.9, "ωB97M-V in C-PCM": 83.3}, "range_over_the_methods_kJ_per_mol": 49.3, "that_range_as_percent_of_ωB97M-V's_barrier": 55, "by_ωB97M-V_it_runs": "from the separate reactants to saddle 2", "its_parts_by_ωB97M-V_kJ_per_mol": {"energy_in_a_vacuum": 38.6, "the_continuum": -0.9, "zero_point_energy": 1.6, "thermal_enthalpy": 0.6, "minus_T_times_entropy": 49.2}, "the_same_rise_by_the_structures'_B3LYP-D4_kJ_per_mol": 74.6}, "rates": [{"celsius": 25, "barrier_by_ωB97M-V_kJ_per_mol": 89.1, "log10_of_the_rate_per_second_with_1_mol_per_L_of_etchant_with_its_parts_together": {"ωB97M-V": -2.8, "PBE0-D3(BJ)": -0.7, "r²SCAN-D4": 3.6, "LC-ωPBE-D3(BJ)": -5.1, "ωB97M-V in C-PCM": -1.8}}, {"celsius": 80, "barrier_by_ωB97M-V_kJ_per_mol": 98.8, "log10_of_the_rate_per_second_with_1_mol_per_L_of_etchant_with_its_parts_together": {"ωB97M-V": -1.7, "PBE0-D3(BJ)": 0.1, "r²SCAN-D4": 3.7, "LC-ωPBE-D3(BJ)": -3.6, "ωB97M-V in C-PCM": -0.9}}], "another_path": {"mechanism": "oxidation in several steps", "points": ["the reactants' complex", {"point": "saddle 3", "what": "Between the two ends of its descents, As3–O4 forms, O4–O5 breaks and H22 moves from O9 to O5.", "unstable_mode_per_cm": "527i", "that_mode_mostly_changes": ["O4–O5", "As3–O4"], "free_energy_at_25_C_kJ_per_mol": {"ωB97M-V": 90.6, "PBE0-D3(BJ)": 74.9, "r²SCAN-D4": 50.8, "LC-ωPBE-D3(BJ)": 104.9, "ωB97M-V in C-PCM": 87.4}, "energy_without_thermal_terms_by_ωB97M-V_kJ_per_mol": 43.4, "centre": "Si2", "centre's_charge": 0.99, "centre's_neighbours": [{"atoms": "Si2–As3", "group": "AsH₂, which leaves", "length_ang": 2.38, "bond_order": 0.93, "charge": 0.0}, {"atoms": "Si2–O1", "group": "OH", "length_ang": 1.649, "bond_order": 0.78, "charge": -0.93, "hydrogen_bonds_accepted": 0, "angle_from_the_leaving_atom": 110}, {"atoms": "Si2–H11", "group": "H", "length_ang": 1.481, "bond_order": 0.91, "charge": -0.16, "angle_from_the_leaving_atom": 112}, {"atoms": "Si2–H12", "group": "H", "length_ang": 1.485, "bond_order": 0.89, "charge": -0.18, "angle_from_the_leaving_atom": 107}], "other_changing_bonds": [{"atoms": "As3–O4", "length_ang": 2.561, "bond_order": 0.2}, {"atoms": "O4–O5", "length_ang": 1.629, "bond_order": 0.81}, {"atoms": "O5–H22", "length_ang": 1.054, "bond_order": 0.6}, {"atoms": "O9–H22", "length_ang": 1.46, "bond_order": 0.23}]}, {"point": "intermediate 3", "what": "an intermediate with the bond whole, after the oxidant has split", "molecules": "AsSiH₆O₂⁺ + Cl⁻ + 4 H₂O", "free_energy_at_25_C_kJ_per_mol": {"ωB97M-V": -274.7, "PBE0-D3(BJ)": -270.6, "r²SCAN-D4": -268.5, "LC-ωPBE-D3(BJ)": -285.8, "ωB97M-V in C-PCM": -267.7}, "energy_without_thermal_terms_by_ωB97M-V_kJ_per_mol": -325.2, "centre": "Si2", "centre's_charge": 1.02, "centre's_neighbours": [{"atoms": "Si2–As3", "group": "AsH₂(O), which leaves", "length_ang": 2.406, "bond_order": 0.77, "charge": 0.86}, {"atoms": "Si2–O1", "group": "OH", "length_ang": 1.632, "bond_order": 0.79, "charge": -0.93, "hydrogen_bonds_accepted": 0, "angle_from_the_leaving_atom": 107}, {"atoms": "Si2–H11", "group": "H", "length_ang": 1.472, "bond_order": 0.9, "charge": -0.15, "angle_from_the_leaving_atom": 105}, {"atoms": "Si2–H12", "group": "H", "length_ang": 1.468, "bond_order": 0.93, "charge": -0.13, "angle_from_the_leaving_atom": 107}]}, {"point": "saddle 4", "what": "Between the two ends of its descents, Si2–O7 forms, Si2–As3 breaks and H18 moves from O7 to O4.", "unstable_mode_per_cm": "159i", "that_mode_mostly_changes": ["Si2–As3", "Si2–O7", "O4–H18"], "free_energy_at_25_C_kJ_per_mol": {"ωB97M-V": -222.9, "PBE0-D3(BJ)": -211.6, "r²SCAN-D4": -214.7, "LC-ωPBE-D3(BJ)": -228.0, "ωB97M-V in C-PCM": -199.4}, "energy_without_thermal_terms_by_ωB97M-V_kJ_per_mol": -274.8, "centre": "Si2", "centre's_charge": 1.17, "centre's_neighbours": [{"atoms": "Si2–As3", "group": "AsH₂(O), which leaves", "length_ang": 2.601, "bond_order": 0.54, "charge": 0.79}, {"atoms": "Si2–O1", "group": "OH", "length_ang": 1.641, "bond_order": 0.8, "charge": -0.92, "hydrogen_bonds_accepted": 0, "angle_from_the_leaving_atom": 113}, {"atoms": "Si2–O7", "group": "OH₂", "length_ang": 1.929, "bond_order": 0.38, "charge": -0.7, "hydrogen_bonds_accepted": 1, "angle_from_the_leaving_atom": 79}, {"atoms": "Si2–H11", "group": "H", "length_ang": 1.481, "bond_order": 0.88, "charge": -0.18, "angle_from_the_leaving_atom": 128}, {"atoms": "Si2–H12", "group": "H", "length_ang": 1.5, "bond_order": 0.82, "charge": -0.21, "angle_from_the_leaving_atom": 80}], "other_changing_bonds": [{"atoms": "O4–H18", "length_ang": 1.478, "bond_order": 0.22}, {"atoms": "O7–H18", "length_ang": 1.048, "bond_order": 0.61}]}, "the products' complex"], "barrier_at_25_C_kJ_per_mol": {"ωB97M-V": 90.6, "PBE0-D3(BJ)": 74.9, "r²SCAN-D4": 53.8, "LC-ωPBE-D3(BJ)": 104.9, "ωB97M-V in C-PCM": 87.4}}, "net_reaction": {"about": "That bond's reaction with the neutral reagent, between separate molecules in the continuum with no explicit water, each at 1 mol/L but for water, which is pure. The path's own products may differ from these, as by taking up water. Against eight measured equilibria, ωB97M-V's net reactions are 28 kJ/mol (109%) too favourable for the four in which HF replaces a borate's OH, and 6 (47%) off on average for the rest.", "smiles": "OO + O[SiH2][AsH2] >> O + O[SiH2]O[AsH2]", "free_energy_at_25_C_kJ_per_mol": {"ωB97M-V": -388.3, "PBE0-D3(BJ)": -366.6, "r²SCAN-D4": -374.9, "LC-ωPBE-D3(BJ)": -379.4, "CCSD(T)": -392.7, "ωB97M-V in C-PCM": -381.3}, "energy_without_thermal_terms_by_ωB97M-V_kJ_per_mol": -403.8}, "other_saddles_or_held_points": {"about": "These are the structures' own B3LYP-D4 energies, with no thermal terms, above the reactants' complex. None is on the paths above.", "list": [{"between": ["the products' complex", "an intermediate with the bond whole, after the oxidant has split"], "is_a_saddle": true, "energy_kJ_per_mol": -254.2, "changing_bonds_ang": ["Si–As 2.60", "Si–Cl 2.33", "As–Cl 2.96"]}, {"between": ["an intermediate with the bond whole, after the oxidant has split", "an intermediate with the bond whole, after the oxidant has split"], "is_a_saddle": true, "energy_kJ_per_mol": -239.3, "changing_bonds_ang": ["O–H 1.40", "O–H 1.27", "O–H 1.08", "O–H 1.16"]}, {"between": ["an intermediate with the bond whole, after the oxidant has split", "an intermediate with the bond whole, after the oxidant has split"], "is_a_saddle": false, "energy_kJ_per_mol": -225.5, "changing_bonds_ang": ["As–O 3.45"]}]}, "starts_in_the_search": 6674, "series": ["SiH₂(OH) bound to a dopant, in which what changes is the group that leaves", "SiH₂(OH)–AsH₂ with each etchant"], "structures_ang": {"the separate cluster": ["O -0.643 0.157 1.534", "Si -0.761 0.339 -0.118", "As 1.219 -0.132 -1.340", "H -0.331 -0.695 1.877", "H -1.839 -0.531 -0.658", "H -1.136 1.759 -0.305", "H 2.106 0.590 -0.330", "H 1.386 -1.488 -0.660"], "the reactants' complex": ["O -0.262 1.588 -0.662", "Si -0.927 1.307 -2.175", "As -1.764 -0.914 -2.181", "O -2.806 -0.122 1.154", "O -1.590 0.567 1.484", "Cl 0.066 -1.600 2.833", "O 2.124 0.742 2.541", "O 2.025 0.523 -0.004", "O 1.283 -1.924 -0.032", "H -2.613 -0.521 0.279", "H 0.169 1.578 -3.132", "H -2.052 2.244 -2.419", "H -2.379 -0.786 -3.569", "H -0.464 -1.526 -2.686", "H 2.128 0.673 1.012", "H -1.043 -0.137 1.942", "H 0.834 -1.950 0.849", "H 1.530 -0.011 2.781", "H 2.988 0.523 2.926", "H 1.772 -0.475 -0.092", "H 1.189 1.022 -0.286", "H 0.576 -2.059 -0.684", "H -0.783 1.260 0.120"], "held point 1": ["O 1.357 -0.126 -1.318", "Si 0.605 0.229 0.200", "As 2.241 0.933 1.749", "O -1.435 2.231 2.666", "O -1.639 0.805 2.644", "Cl -0.491 -0.810 -3.410", "O -3.292 0.545 0.558", "O 3.639 -1.104 -1.484", "O -2.605 -1.487 -1.151", "H 0.746 -0.384 -2.126", "H -0.067 -1.013 0.635", "H -0.367 1.281 -0.146", "H 2.912 1.821 0.706", "H 3.122 -0.271 1.422", "H -2.064 2.528 3.348", "H 3.611 -2.070 -1.592", "H 2.322 -0.564 -1.395", "H -3.279 1.365 0.042", "H -2.253 0.690 1.861", "H -3.011 -0.161 -0.078", "H 4.089 -0.954 -0.634", "H -1.950 -1.280 -1.858", "H -2.192 -2.199 -0.639"], "intermediate 1": ["O 1.620 0.399 -1.310", "Si 0.634 0.602 0.231", "As 0.241 -1.724 0.601", "O -0.858 2.352 2.061", "O -0.586 0.943 1.934", "Cl -0.315 -0.533 -3.326", "O -2.840 -0.069 1.322", "O 3.807 -0.972 -1.251", "O -2.799 -0.636 -1.339", "H 1.048 0.069 -2.086", "H 1.683 1.325 0.969", "H -0.384 1.399 -0.470", "H 0.182 -1.615 2.119", "H 1.740 -2.010 0.598", "H -0.620 2.513 2.993", "H 3.759 -1.617 -0.526", "H 2.489 -0.137 -1.287", "H -3.570 0.555 1.455", "H -1.526 0.544 1.746", "H -2.819 -0.249 0.344", "H 4.584 -0.424 -1.049", "H -1.995 -0.582 -1.909", "H -3.474 -0.134 -1.820"], "saddle 1": ["O 1.753 0.506 -1.227", "Si 0.653 0.754 0.341", "As 0.796 -1.572 0.890", "O -0.815 2.379 2.034", "O -0.536 0.971 1.821", "Cl -0.209 -0.561 -3.228", "O -2.716 0.093 1.231", "O 3.863 -1.040 -0.886", "O -2.589 -0.906 -1.171", "H 1.196 0.126 -1.977", "H 1.677 1.618 0.958", "H -0.333 1.388 -0.554", "H 0.249 -2.019 -0.457", "H -0.550 -1.687 1.589", "H -0.430 2.522 2.918", "H 3.621 -1.608 -0.135", "H 2.578 -0.064 -1.133", "H -3.354 0.827 1.218", "H -1.659 0.514 1.544", "H -2.665 -0.270 0.281", "H 4.647 -0.552 -0.586", "H -1.813 -0.752 -1.767", "H -3.365 -0.669 -1.703"], "intermediate 2": ["O 2.629 0.836 -1.002", "Si 1.496 0.559 0.895", "As 0.887 -1.579 0.027", "O 0.735 -0.273 3.347", "O 0.427 0.674 2.298", "Cl 0.318 1.640 -2.856", "O -2.103 0.885 1.270", "O -2.041 0.718 -1.278", "O -2.089 -1.810 -1.689", "H 1.956 1.068 -1.699", "H 2.825 0.691 1.526", "H 0.852 1.757 0.328", "H 0.853 -2.275 1.382", "H 2.313 -2.014 -0.275", "H 0.097 -0.992 3.183", "H -2.095 -0.291 -1.476", "H 3.115 0.068 -1.344", "H -2.481 1.728 1.569", "H -1.238 0.800 1.742", "H -1.200 1.065 -1.729", "H -1.994 0.832 -0.252", "H -1.204 -2.042 -1.337", "H -2.059 -2.046 -2.631"], "saddle 2": ["O 1.896 0.438 -1.251", "Si 2.106 -0.091 0.605", "As 2.027 -0.815 2.978", "O 0.086 1.756 -0.045", "O 0.681 0.762 1.036", "Cl 0.825 -1.642 -3.078", "O -1.714 -0.795 1.575", "O -2.228 0.633 -0.480", "O -2.091 -0.767 -2.585", "H 1.535 -0.275 -1.877", "H 3.377 0.659 0.691", "H 2.196 -1.485 0.107", "H 0.693 -1.550 2.971", "H 1.477 0.412 3.690", "H 0.106 2.583 0.471", "H -1.375 1.167 -0.393", "H 1.283 1.205 -1.313", "H -0.827 -0.390 1.668", "H -2.187 -0.568 2.392", "H -2.177 0.003 0.326", "H -2.163 0.065 -1.350", "H -2.371 -0.262 -3.366", "H -1.155 -1.044 -2.772"], "the products' complex": ["O 1.438 1.216 -0.741", "Si 2.090 0.391 0.530", "As 0.881 -2.564 0.680", "O -0.807 2.734 -0.491", "O 1.075 -0.762 1.123", "Cl 0.785 -0.363 -3.224", "O -1.244 0.034 2.299", "O -2.297 0.729 0.070", "O -1.674 -1.169 -1.537", "H -0.994 3.167 -1.338", "H 2.285 1.400 1.589", "H 3.352 -0.261 0.112", "H 1.870 -3.067 1.733", "H 1.952 -2.570 -0.413", "H 0.060 2.271 -0.611", "H -1.750 1.560 -0.195", "H 1.261 0.711 -1.588", "H -0.373 -0.297 1.962", "H -1.666 -0.728 2.724", "H -1.939 0.437 0.990", "H -2.050 -0.024 -0.590", "H -1.375 -1.920 -0.997", "H -0.884 -0.923 -2.087"], "saddle 3": ["O 2.923 -0.447 -0.654", "Si 2.707 -1.812 0.246", "As 0.483 -2.616 -0.024", "O -1.316 -0.879 -0.580", "O -2.337 0.306 -1.034", "Cl -0.324 0.391 2.205", "O -3.158 1.181 1.209", "O 1.318 1.668 -0.075", "O -0.659 1.962 -1.902", "H 2.358 0.345 -0.456", "H 3.714 -2.785 -0.237", "H 2.898 -1.559 1.697", "H 0.540 -3.734 1.005", "H 0.696 -3.487 -1.249", "H -0.970 -0.491 0.275", "H -2.750 0.662 -0.149", "H -2.334 0.995 1.726", "H -3.846 0.628 1.613", "H 0.096 1.943 -1.256", "H 0.820 1.360 0.725", "H 1.800 2.462 0.206", "H -1.666 1.034 -1.396", "H -0.992 2.873 -1.894"], "intermediate 3": ["O 2.514 1.146 0.190", "Si 1.073 1.902 0.325", "As -0.297 0.557 1.776", "O 0.491 -2.281 -0.175", "O 0.591 -0.952 2.192", "Cl -1.729 2.981 1.123", "O 2.791 -1.151 -1.097", "O -1.096 -0.769 -1.728", "O -3.033 1.010 -0.946", "H 0.249 -3.217 -0.238", "H 0.338 1.977 -0.949", "H 1.311 3.169 1.027", "H -1.589 0.042 1.235", "H -0.528 1.079 3.153", "H -1.482 -1.231 -2.486", "H 0.596 -1.531 1.386", "H -2.671 1.659 -0.298", "H 3.576 -1.629 -0.787", "H 2.019 -1.687 -0.786", "H -0.173 -1.780 -0.721", "H -1.803 -0.154 -1.409", "H -3.766 0.580 -0.480", "H 2.620 0.280 -0.306"], "saddle 4": ["O -1.294 1.626 1.331", "Si -0.657 1.637 -0.180", "As -0.275 -0.749 -1.142", "O 1.244 -0.662 2.076", "O 0.209 -0.363 -2.844", "Cl -3.692 -0.195 1.612", "O 1.126 1.278 0.465", "O 2.734 0.835 -2.129", "O -1.113 -1.944 1.796", "H 1.941 -1.294 1.839", "H -0.082 2.910 -0.672", "H -1.853 1.510 -1.076", "H 0.742 -1.790 -0.755", "H -1.532 -1.555 -1.341", "H 1.958 0.423 -2.559", "H 0.204 -1.164 -3.395", "H -1.941 -1.408 1.712", "H 1.227 0.482 1.140", "H 1.559 2.059 0.856", "H 2.427 0.984 -1.218", "H 0.385 -1.155 1.962", "H -1.162 -2.599 1.083", "H -2.155 1.134 1.437"]}, "run_times": ["search by a learned potential (OrbMol-v2) plus a model of solvation, 2 runs (15 to 23 atoms): 351 to 951 s each on 16 vCPUs (AMD EPYC, Intel Xeon).", "convergence of saddles, with the descents to their ends, by B3LYP-D4 in C-PCM water, in PySCF, 12 runs (23 atoms): 59 to 951 s each on 8 vCPUs (AMD EPYC, Intel Xeon).", "relaxation of the lowest candidates by B3LYP-D4 in C-PCM water, in PySCF, 7 runs (23 atoms): 77 to 516 s each on 8 vCPUs (AMD EPYC, Intel Xeon).", "vibrations by B3LYP-D4 in C-PCM water, in PySCF, 10 runs (23 atoms): 496 to 1,069 s each on 16 vCPUs (AMD EPYC, Intel Xeon).", "search by a learned potential (OrbMol-v2) plus a model of solvation, 4 runs (3 to 9 atoms): 10 to 171 s each on 4 vCPUs (AMD EPYC).", "relaxation of the lowest candidates by B3LYP-D4 in C-PCM water, in PySCF, 5 runs (3 to 15 atoms): 17 to 183 s each on 4 vCPUs (AMD EPYC, Intel Xeon).", "vibrations by B3LYP-D4 in C-PCM water, in PySCF, 5 runs (3 to 15 atoms): 7 to 344 s each on 4 vCPUs (AMD EPYC, Intel Xeon).", "def2-TZVPD single points in PySCF, in four functionals in SMD water, and in ωB97M-V also in C-PCM and a vacuum, 15 runs (3 to 23 atoms): 18 to 1,076 s each on 4 vCPUs (AMD EPYC, Intel Xeon)."]}